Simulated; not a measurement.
{"series": "XPS lines: F, at the vacancy that O101 leaves in a stack of amorphous Al₂O₃ on amorphous InGa₃Zn₂O₈, and in stacks made from the same glass, by the channel's share of In among In and Ga", "what_changes": "the channel's share of In among In and Ga, and with it the glass's own bonds and built-in field, as it rearranged when its cations were replaced. So a change between members is partly an accident of this small cell, and needn't have the sign of the mean over a film. The atom with the hole differs too, as each member says", "about": "These values are gathered from the members' own records, and the series may have further members that aren't given here. A pair of members is compared in the methods that have both. The methods disagree on it if two put it in opposite orders, each by more than any stated margin, and it's otherwise too close to tell if one is within that margin. Signs are counted likewise. A percentage is null where the mean size is within the margin. Agreement between methods doesn't show that they're right.", "quantities": [{"quantity": "the change that the defect makes in an atom's Al 2p binding energy, in eV, with the defect in charge +1", "methods_and_checks": [{"for": ["50%: a vacancy of O, with F (built at O101), 0.9 Å into the amorphous Al₂O₃ from interface 1: Al164, 3.8 Å from the defect's centre, with bonds to four O"], "about": "XPS binding energies by ΔSCF in VASP 6.6.1, with plane waves to 420 eV and PAW potentials, in the screened hybrid HSE06, the meta-GGA r²SCAN and the GGA PBEsol, each self-consistent. A binding energy is the total energy with one core electron taken from one atom, less the ground state's, with the atoms held. The valence electrons relax about the hole. The hole is spherical and has no spin, and the other core electrons are frozen, so there are no multiplets, spin–orbit splittings, satellites or widths. The structures were relaxed beforehand in our DFT code's HSE06. The runs have the one k-point (¼, ¼, ¼). The electron leaves the cell, and the hole's periodic images are removed by this study's own solution of Komsa and Pasquarello's model, with the layers' calculated optical permittivities. That leaves a lone hole at its nearest interface, with the thick layer on each side going on for ever, and with any layer of under 8.5 Å between them as it is. No layer has free carriers. The defect has the lowest form that a search found near its site, from starts that were built by rule or proposed by learned potentials. It's named as it was built, and its bonds show what it became. Only a few of the added and near atoms have a hole. Most near ones were picked for a bond to an added atom or for the largest change of their potential in our DFT code, so they aren't typical. Each charge has the spin that a search for lower electronic states found in our DFT code, and keeps it with the hole. Of the charges that stayed at the defect, those given are up to three that HSE06 has lowest as the Fermi level crosses the upper half of the gap of amorphous InGaZnO₄, with the one at its top, and the neutral one of a bare O vacancy. None under −4 was tried, and those over +4 only for some impurities and added protons. The defect's own images are removed by that model too, with static permittivities, and its cell is lined up with the clean stack at the far atoms. Each binding energy is calculated as a difference from the same line in a gas, and put on an absolute scale by the measured Al 2p at 79.33 eV in Al(C₅H₇O₂)₃ (as given in Schaaf, Lawrence Berkeley Laboratory preprint LBL-4176, 1975, on an old scale that is probably about 0.2 eV low). A shift uses no measured value. The valence edge of amorphous InGaZnO₄ is its bulk's, at the layer's middle in the clean stack, in each functional's own bands, and a crystal's includes spin–orbit coupling. Its distance from this cell's last filled level is our DFT code's, with r²SCAN's for PBEsol. A measurement from the Fermi level is higher by that level's height over the edge. Against measurements, this study's HSE06 values (r²SCAN's at metals) were off on average by 0.32 eV (28.4%) in 55 shifts of atoms at interfaces or defects (with the right sign in 50 of the 51 of 0.3 eV or more), 0.33 eV (12.1%) in 16 shifts between layers (with the right sign in 16 of the 16 of 0.3 eV or more) and 0.42 eV (42% of a typical shift of 1 eV) in 38 lines counted from another element's or from a metal's Fermi level. Our marks are 25% with nine right signs in ten for each of the first two groups, and 0.5 eV for the third. By those, the first misses. Without GeO₂'s values, whose miss led us to change Ge's PAW file, the first group was 0.29 eV (26.6%) off, and the first misses. 49 more measured values have no calculated one. A measured peak's assignment to a bonding is itself often inferred, and some were measured on another shell, as Ga's and Ge's 3d. As a test of the frozen core, HSE06's shifts between gas molecules were set against all-electron ΔSCF in PySCF: Al 2p was, on average over 2 shifts, 0.15 eV (12%) off. Each value is one atom's, in one small model, and atoms of one bonding differ by a few tenths of an eV in a glass. The core is frozen but for the hole."}, {"for": ["75%: a vacancy of O, with F (built at O101), 1.8 Å into the amorphous Al₂O₃ from interface 1: Al178, bonded to the added F, with bonds to four O and one F"], "about": "XPS binding energies by ΔSCF in VASP 6.6.1, with plane waves to 420 eV and PAW potentials, in the screened hybrid HSE06, the meta-GGA r²SCAN and the GGA PBEsol, each self-consistent. A binding energy is the total energy with one core electron taken from one atom, less the ground state's, with the atoms held. The valence electrons relax about the hole. The hole is spherical and has no spin, and the other core electrons are frozen, so there are no multiplets, spin–orbit splittings, satellites or widths. The structures were relaxed beforehand in our DFT code's HSE06. The runs have the one k-point (¼, ¼, ¼). The electron leaves the cell, and the hole's periodic images are removed by this study's own solution of Komsa and Pasquarello's model, with the layers' calculated optical permittivities. That leaves a lone hole at its nearest interface, with the thick layer on each side going on for ever, and with any layer of under 8.5 Å between them as it is. No layer has free carriers. The defect has the lowest form that a search found near its site, from starts that were built by rule or proposed by learned potentials. It's named as it was built, and its bonds show what it became. Only a few of the added and near atoms have a hole. Most near ones were picked for a bond to an added atom or for the largest change of their potential in our DFT code, so they aren't typical. Each charge has the spin that a search for lower electronic states found in our DFT code, and keeps it with the hole. Of the charges that stayed at the defect, those given are up to three that HSE06 has lowest as the Fermi level crosses the upper half of the gap of amorphous In₃GaZn₂O₈, with the one at its top, and the neutral one of a bare O vacancy. None under −4 was tried, and those over +4 only for some impurities and added protons. The defect's own images are removed by that model too, with static permittivities, and its cell is lined up with the clean stack at the far atoms. Each binding energy is calculated as a difference from the same line in a gas, and put on an absolute scale by the measured Al 2p at 79.33 eV in Al(C₅H₇O₂)₃ (as given in Schaaf, Lawrence Berkeley Laboratory preprint LBL-4176, 1975, on an old scale that is probably about 0.2 eV low). A shift uses no measured value. The valence edge of amorphous In₃GaZn₂O₈ is its bulk's, at the layer's middle in the clean stack, in each functional's own bands, and a crystal's includes spin–orbit coupling. Its distance from this cell's last filled level is our DFT code's, with r²SCAN's for PBEsol. A measurement from the Fermi level is higher by that level's height over the edge. Against measurements, this study's HSE06 values (r²SCAN's at metals) were off on average by 0.32 eV (28.4%) in 55 shifts of atoms at interfaces or defects (with the right sign in 50 of the 51 of 0.3 eV or more), 0.33 eV (12.1%) in 16 shifts between layers (with the right sign in 16 of the 16 of 0.3 eV or more) and 0.42 eV (42% of a typical shift of 1 eV) in 38 lines counted from another element's or from a metal's Fermi level. Our marks are 25% with nine right signs in ten for each of the first two groups, and 0.5 eV for the third. By those, the first misses. Without GeO₂'s values, whose miss led us to change Ge's PAW file, the first group was 0.29 eV (26.6%) off, and the first misses. 49 more measured values have no calculated one. A measured peak's assignment to a bonding is itself often inferred, and some were measured on another shell, as Ga's and Ge's 3d. As a test of the frozen core, HSE06's shifts between gas molecules were set against all-electron ΔSCF in PySCF: Al 2p was, on average over 2 shifts, 0.15 eV (12%) off. Each value is one atom's, in one small model, and atoms of one bonding differ by a few tenths of an eV in a glass. The core is frozen but for the hole."}], "members": [{"member": "50%: a vacancy of O, with F (built at O101), 0.9 Å into the amorphous Al₂O₃ from interface 1: Al164, 3.8 Å from the defect's centre, with bonds to four O", "note": "With the defect in charge +1, Al164 lies 1.4 Å from its own site in the clean stack; 25 bonds beyond the defect's own atoms have formed or broken, so the changes include a rearrangement of the stack.", "PBEsol": 1.0}, {"member": "75%: a vacancy of O, with F (built at O101), 1.8 Å into the amorphous Al₂O₃ from interface 1: Al178, bonded to the added F, with bonds to four O and one F", "note": "With the defect in charge +1, 13 bonds beyond the defect's own atoms have formed or broken, so the changes include a rearrangement of the stack.", "HSE06": 0.97, "r²SCAN": 0.97, "PBEsol": 0.9}]}, {"quantity": "the added atom's F 1s binding energy on a scale that puts the mean O 1s line of the amorphous Al₂O₃ at 531 eV, in eV, with the defect in charge +1", "methods_and_checks": [{"for": ["50%: a vacancy of O, with F (built at O101), 0.9 Å into the amorphous Al₂O₃ from interface 1: F271, added, with bonds to one Al and one Ga"], "about": "XPS binding energies by ΔSCF in VASP 6.6.1, with plane waves to 420 eV and PAW potentials, in the screened hybrid HSE06, the meta-GGA r²SCAN and the GGA PBEsol, each self-consistent. A binding energy is the total energy with one core electron taken from one atom, less the ground state's, with the atoms held. The valence electrons relax about the hole. The hole is spherical and has no spin, and the other core electrons are frozen, so there are no multiplets, spin–orbit splittings, satellites or widths. The structures were relaxed beforehand in our DFT code's HSE06. The runs have the one k-point (¼, ¼, ¼). The electron leaves the cell, and the hole's periodic images are removed by this study's own solution of Komsa and Pasquarello's model, with the layers' calculated optical permittivities. That leaves a lone hole at its nearest interface, with the thick layer on each side going on for ever, and with any layer of under 8.5 Å between them as it is. No layer has free carriers. The defect has the lowest form that a search found near its site, from starts that were built by rule or proposed by learned potentials. It's named as it was built, and its bonds show what it became. Only a few of the added and near atoms have a hole. Most near ones were picked for a bond to an added atom or for the largest change of their potential in our DFT code, so they aren't typical. Each charge has the spin that a search for lower electronic states found in our DFT code, and keeps it with the hole. Of the charges that stayed at the defect, those given are up to three that HSE06 has lowest as the Fermi level crosses the upper half of the gap of amorphous InGaZnO₄, with the one at its top, and the neutral one of a bare O vacancy. None under −4 was tried, and those over +4 only for some impurities and added protons. The defect's own images are removed by that model too, with static permittivities, and its cell is lined up with the clean stack at the far atoms. Each binding energy is calculated as a difference from the same line in a gas, and put on an absolute scale by the measured F 1s at 694.23 eV in HF (as given in Huang, J. Chem. Theory Comput., 20, 7990, 2024). A shift uses no measured value. The valence edge of amorphous InGaZnO₄ is its bulk's, at the layer's middle in the clean stack, in each functional's own bands, and a crystal's includes spin–orbit coupling. Its distance from this cell's last filled level is our DFT code's, with r²SCAN's for PBEsol. A measurement from the Fermi level is higher by that level's height over the edge. Against measurements, this study's HSE06 values (r²SCAN's at metals) were off on average by 0.32 eV (28.4%) in 55 shifts of atoms at interfaces or defects (with the right sign in 50 of the 51 of 0.3 eV or more), 0.33 eV (12.1%) in 16 shifts between layers (with the right sign in 16 of the 16 of 0.3 eV or more) and 0.42 eV (42% of a typical shift of 1 eV) in 38 lines counted from another element's or from a metal's Fermi level. Our marks are 25% with nine right signs in ten for each of the first two groups, and 0.5 eV for the third. By those, the first misses. Without GeO₂'s values, whose miss led us to change Ge's PAW file, the first group was 0.29 eV (26.6%) off, and the first misses. 49 more measured values have no calculated one. A measured peak's assignment to a bonding is itself often inferred, and some were measured on another shell, as Ga's and Ge's 3d. As a test of the frozen core, HSE06's shifts between gas molecules were set against all-electron ΔSCF in PySCF: F 1s was, on average over 9 shifts, 0.05 eV (3%) off, mostly too large. Each value is a layer's mean, in one small model, and atoms of one bonding differ by a few tenths of an eV in a glass. The core is frozen but for the hole."}, {"for": ["75%: a vacancy of O, with F (built at O101), 1.8 Å into the amorphous Al₂O₃ from interface 1: F271, added, with bonds to two Al"], "about": "XPS binding energies by ΔSCF in VASP 6.6.1, with plane waves to 420 eV and PAW potentials, in the screened hybrid HSE06, the meta-GGA r²SCAN and the GGA PBEsol, each self-consistent. A binding energy is the total energy with one core electron taken from one atom, less the ground state's, with the atoms held. The valence electrons relax about the hole. The hole is spherical and has no spin, and the other core electrons are frozen, so there are no multiplets, spin–orbit splittings, satellites or widths. The structures were relaxed beforehand in our DFT code's HSE06. The runs have the one k-point (¼, ¼, ¼). The electron leaves the cell, and the hole's periodic images are removed by this study's own solution of Komsa and Pasquarello's model, with the layers' calculated optical permittivities. That leaves a lone hole at its nearest interface, with the thick layer on each side going on for ever, and with any layer of under 8.5 Å between them as it is. No layer has free carriers. The defect has the lowest form that a search found near its site, from starts that were built by rule or proposed by learned potentials. It's named as it was built, and its bonds show what it became. Only a few of the added and near atoms have a hole. Most near ones were picked for a bond to an added atom or for the largest change of their potential in our DFT code, so they aren't typical. Each charge has the spin that a search for lower electronic states found in our DFT code, and keeps it with the hole. Of the charges that stayed at the defect, those given are up to three that HSE06 has lowest as the Fermi level crosses the upper half of the gap of amorphous In₃GaZn₂O₈, with the one at its top, and the neutral one of a bare O vacancy. None under −4 was tried, and those over +4 only for some impurities and added protons. The defect's own images are removed by that model too, with static permittivities, and its cell is lined up with the clean stack at the far atoms. Each binding energy is calculated as a difference from the same line in a gas, and put on an absolute scale by the measured F 1s at 694.23 eV in HF (as given in Huang, J. Chem. Theory Comput., 20, 7990, 2024). A shift uses no measured value. The valence edge of amorphous In₃GaZn₂O₈ is its bulk's, at the layer's middle in the clean stack, in each functional's own bands, and a crystal's includes spin–orbit coupling. Its distance from this cell's last filled level is our DFT code's, with r²SCAN's for PBEsol. A measurement from the Fermi level is higher by that level's height over the edge. Against measurements, this study's HSE06 values (r²SCAN's at metals) were off on average by 0.32 eV (28.4%) in 55 shifts of atoms at interfaces or defects (with the right sign in 50 of the 51 of 0.3 eV or more), 0.33 eV (12.1%) in 16 shifts between layers (with the right sign in 16 of the 16 of 0.3 eV or more) and 0.42 eV (42% of a typical shift of 1 eV) in 38 lines counted from another element's or from a metal's Fermi level. Our marks are 25% with nine right signs in ten for each of the first two groups, and 0.5 eV for the third. By those, the first misses. Without GeO₂'s values, whose miss led us to change Ge's PAW file, the first group was 0.29 eV (26.6%) off, and the first misses. 49 more measured values have no calculated one. A measured peak's assignment to a bonding is itself often inferred, and some were measured on another shell, as Ga's and Ge's 3d. As a test of the frozen core, HSE06's shifts between gas molecules were set against all-electron ΔSCF in PySCF: F 1s was, on average over 9 shifts, 0.05 eV (3%) off, mostly too large. Each value is a layer's mean, in one small model, and atoms of one bonding differ by a few tenths of an eV in a glass. The core is frozen but for the hole."}], "members": [{"member": "50%: a vacancy of O, with F (built at O101), 0.9 Å into the amorphous Al₂O₃ from interface 1: F271, added, with bonds to one Al and one Ga", "note": "With the defect in charge +1, Al164 lies 1.4 Å from its own site in the clean stack; 25 bonds beyond the defect's own atoms have formed or broken, so the changes include a rearrangement of the stack."}, {"member": "75%: a vacancy of O, with F (built at O101), 1.8 Å into the amorphous Al₂O₃ from interface 1: F271, added, with bonds to two Al", "note": "With the defect in charge +1, 13 bonds beyond the defect's own atoms have formed or broken, so the changes include a rearrangement of the stack.", "HSE06": 687.17, "r²SCAN": 687.21, "PBEsol": 686.97}]}, {"quantity": "the change that the defect makes in an atom's Ga 2p binding energy, in eV, with the defect in charge +1", "methods_and_checks": [{"for": ["50%: a vacancy of O, with F (built at O101), 0.9 Å into the amorphous Al₂O₃ from interface 1: Ga11, bonded to the added F, with bonds to three O and one F"], "about": "XPS binding energies by ΔSCF in VASP 6.6.1, with plane waves to 420 eV and PAW potentials, in the screened hybrid HSE06, the meta-GGA r²SCAN and the GGA PBEsol, each self-consistent. A binding energy is the total energy with one core electron taken from one atom, less the ground state's, with the atoms held. The valence electrons relax about the hole. The hole is spherical and has no spin, and the other core electrons are frozen, so there are no multiplets, spin–orbit splittings, satellites or widths. The structures were relaxed beforehand in our DFT code's HSE06. The runs have the one k-point (¼, ¼, ¼). The electron leaves the cell, and the hole's periodic images are removed by this study's own solution of Komsa and Pasquarello's model, with the layers' calculated optical permittivities. That leaves a lone hole at its nearest interface, with the thick layer on each side going on for ever, and with any layer of under 8.5 Å between them as it is. No layer has free carriers. The defect has the lowest form that a search found near its site, from starts that were built by rule or proposed by learned potentials. It's named as it was built, and its bonds show what it became. Only a few of the added and near atoms have a hole. Most near ones were picked for a bond to an added atom or for the largest change of their potential in our DFT code, so they aren't typical. Each charge has the spin that a search for lower electronic states found in our DFT code, and keeps it with the hole. Of the charges that stayed at the defect, those given are up to three that HSE06 has lowest as the Fermi level crosses the upper half of the gap of amorphous InGaZnO₄, with the one at its top, and the neutral one of a bare O vacancy. None under −4 was tried, and those over +4 only for some impurities and added protons. The defect's own images are removed by that model too, with static permittivities, and its cell is lined up with the clean stack at the far atoms. Each binding energy is calculated as a difference from the same line in a gas. A shift uses no measured value. The valence edge of amorphous InGaZnO₄ is its bulk's, at the layer's middle in the clean stack, in each functional's own bands, and a crystal's includes spin–orbit coupling. Its distance from this cell's last filled level is our DFT code's, with r²SCAN's for PBEsol. A measurement from the Fermi level is higher by that level's height over the edge. Against measurements, this study's HSE06 values (r²SCAN's at metals) were off on average by 0.32 eV (28.4%) in 55 shifts of atoms at interfaces or defects (with the right sign in 50 of the 51 of 0.3 eV or more), 0.33 eV (12.1%) in 16 shifts between layers (with the right sign in 16 of the 16 of 0.3 eV or more) and 0.42 eV (42% of a typical shift of 1 eV) in 38 lines counted from another element's or from a metal's Fermi level. Our marks are 25% with nine right signs in ten for each of the first two groups, and 0.5 eV for the third. By those, the first misses. Without GeO₂'s values, whose miss led us to change Ge's PAW file, the first group was 0.29 eV (26.6%) off, and the first misses. 49 more measured values have no calculated one. A measured peak's assignment to a bonding is itself often inferred, and some were measured on another shell, as Ga's and Ge's 3d. Of the shifts in the first two groups, Ga's 6 were 0.39 eV (55%) off, too small. As a test of the frozen core, HSE06's shifts between gas molecules were set against all-electron ΔSCF in PySCF: Ga 2p was, on average over 2 shifts, 0.08 eV (5%) too large. Each value is one atom's, in one small model, and atoms of one bonding differ by a few tenths of an eV in a glass. The core is frozen but for the hole."}, {"for": ["75%: a vacancy of O, with F (built at O101), 1.8 Å into the amorphous Al₂O₃ from interface 1: Ga11, 2.5 Å from the defect's centre, with bonds to four O"], "about": "XPS binding energies by ΔSCF in VASP 6.6.1, with plane waves to 420 eV and PAW potentials, in the screened hybrid HSE06, the meta-GGA r²SCAN and the GGA PBEsol, each self-consistent. A binding energy is the total energy with one core electron taken from one atom, less the ground state's, with the atoms held. The valence electrons relax about the hole. The hole is spherical and has no spin, and the other core electrons are frozen, so there are no multiplets, spin–orbit splittings, satellites or widths. The structures were relaxed beforehand in our DFT code's HSE06. The runs have the one k-point (¼, ¼, ¼). The electron leaves the cell, and the hole's periodic images are removed by this study's own solution of Komsa and Pasquarello's model, with the layers' calculated optical permittivities. That leaves a lone hole at its nearest interface, with the thick layer on each side going on for ever, and with any layer of under 8.5 Å between them as it is. No layer has free carriers. The defect has the lowest form that a search found near its site, from starts that were built by rule or proposed by learned potentials. It's named as it was built, and its bonds show what it became. Only a few of the added and near atoms have a hole. Most near ones were picked for a bond to an added atom or for the largest change of their potential in our DFT code, so they aren't typical. Each charge has the spin that a search for lower electronic states found in our DFT code, and keeps it with the hole. Of the charges that stayed at the defect, those given are up to three that HSE06 has lowest as the Fermi level crosses the upper half of the gap of amorphous In₃GaZn₂O₈, with the one at its top, and the neutral one of a bare O vacancy. None under −4 was tried, and those over +4 only for some impurities and added protons. The defect's own images are removed by that model too, with static permittivities, and its cell is lined up with the clean stack at the far atoms. Each binding energy is calculated as a difference from the same line in a gas. A shift uses no measured value. The valence edge of amorphous In₃GaZn₂O₈ is its bulk's, at the layer's middle in the clean stack, in each functional's own bands, and a crystal's includes spin–orbit coupling. Its distance from this cell's last filled level is our DFT code's, with r²SCAN's for PBEsol. A measurement from the Fermi level is higher by that level's height over the edge. Against measurements, this study's HSE06 values (r²SCAN's at metals) were off on average by 0.32 eV (28.4%) in 55 shifts of atoms at interfaces or defects (with the right sign in 50 of the 51 of 0.3 eV or more), 0.33 eV (12.1%) in 16 shifts between layers (with the right sign in 16 of the 16 of 0.3 eV or more) and 0.42 eV (42% of a typical shift of 1 eV) in 38 lines counted from another element's or from a metal's Fermi level. Our marks are 25% with nine right signs in ten for each of the first two groups, and 0.5 eV for the third. By those, the first misses. Without GeO₂'s values, whose miss led us to change Ge's PAW file, the first group was 0.29 eV (26.6%) off, and the first misses. 49 more measured values have no calculated one. A measured peak's assignment to a bonding is itself often inferred, and some were measured on another shell, as Ga's and Ge's 3d. Of the shifts in the first two groups, Ga's 6 were 0.39 eV (55%) off, too small. As a test of the frozen core, HSE06's shifts between gas molecules were set against all-electron ΔSCF in PySCF: Ga 2p was, on average over 2 shifts, 0.08 eV (5%) too large. Each value is one atom's, in one small model, and atoms of one bonding differ by a few tenths of an eV in a glass. The core is frozen but for the hole."}], "members": [{"member": "50%: a vacancy of O, with F (built at O101), 0.9 Å into the amorphous Al₂O₃ from interface 1: Ga11, bonded to the added F, with bonds to three O and one F", "note": "With the defect in charge +1, Al164 lies 1.4 Å from its own site in the clean stack; 25 bonds beyond the defect's own atoms have formed or broken, so the changes include a rearrangement of the stack."}, {"member": "75%: a vacancy of O, with F (built at O101), 1.8 Å into the amorphous Al₂O₃ from interface 1: Ga11, 2.5 Å from the defect's centre, with bonds to four O", "note": "With the defect in charge +1, 13 bonds beyond the defect's own atoms have formed or broken, so the changes include a rearrangement of the stack.", "HSE06": 0.48, "r²SCAN": 0.45, "PBEsol": 0.41}]}, {"quantity": "the change that the defect makes in an atom's O 1s binding energy, in eV, with the defect in charge +1", "methods_and_checks": [{"for": ["50%: a vacancy of O, with F (built at O101), 0.9 Å into the amorphous Al₂O₃ from interface 1: O259, 2.8 Å from the defect's centre, with bonds to three Al"], "about": "XPS binding energies by ΔSCF in VASP 6.6.1, with plane waves to 420 eV and PAW potentials, in the screened hybrid HSE06, the meta-GGA r²SCAN and the GGA PBEsol, each self-consistent. A binding energy is the total energy with one core electron taken from one atom, less the ground state's, with the atoms held. The valence electrons relax about the hole. The hole is spherical and has no spin, and the other core electrons are frozen, so there are no multiplets, spin–orbit splittings, satellites or widths. The structures were relaxed beforehand in our DFT code's HSE06. The runs have the one k-point (¼, ¼, ¼). The electron leaves the cell, and the hole's periodic images are removed by this study's own solution of Komsa and Pasquarello's model, with the layers' calculated optical permittivities. That leaves a lone hole at its nearest interface, with the thick layer on each side going on for ever, and with any layer of under 8.5 Å between them as it is. No layer has free carriers. The defect has the lowest form that a search found near its site, from starts that were built by rule or proposed by learned potentials. It's named as it was built, and its bonds show what it became. Only a few of the added and near atoms have a hole. Most near ones were picked for a bond to an added atom or for the largest change of their potential in our DFT code, so they aren't typical. Each charge has the spin that a search for lower electronic states found in our DFT code, and keeps it with the hole. Of the charges that stayed at the defect, those given are up to three that HSE06 has lowest as the Fermi level crosses the upper half of the gap of amorphous InGaZnO₄, with the one at its top, and the neutral one of a bare O vacancy. None under −4 was tried, and those over +4 only for some impurities and added protons. The defect's own images are removed by that model too, with static permittivities, and its cell is lined up with the clean stack at the far atoms. Each binding energy is calculated as a difference from the same line in a gas, and put on an absolute scale by the measured O 1s at 539.9 eV in H₂O (as given in Huang, J. Chem. Theory Comput., 20, 7990, 2024). A shift uses no measured value. The valence edge of amorphous InGaZnO₄ is its bulk's, at the layer's middle in the clean stack, in each functional's own bands, and a crystal's includes spin–orbit coupling. Its distance from this cell's last filled level is our DFT code's, with r²SCAN's for PBEsol. A measurement from the Fermi level is higher by that level's height over the edge. Against measurements, this study's HSE06 values (r²SCAN's at metals) were off on average by 0.32 eV (28.4%) in 55 shifts of atoms at interfaces or defects (with the right sign in 50 of the 51 of 0.3 eV or more), 0.33 eV (12.1%) in 16 shifts between layers (with the right sign in 16 of the 16 of 0.3 eV or more) and 0.42 eV (42% of a typical shift of 1 eV) in 38 lines counted from another element's or from a metal's Fermi level. Our marks are 25% with nine right signs in ten for each of the first two groups, and 0.5 eV for the third. By those, the first misses. Without GeO₂'s values, whose miss led us to change Ge's PAW file, the first group was 0.29 eV (26.6%) off, and the first misses. 49 more measured values have no calculated one. A measured peak's assignment to a bonding is itself often inferred, and some were measured on another shell, as Ga's and Ge's 3d. Of the shifts in the first two groups, O's 12 were 0.50 eV (32.1%) off. As a test of the frozen core, HSE06's shifts between gas molecules were set against all-electron ΔSCF in PySCF: O 1s was, on average over 15 shifts, 0.02 eV (1%) off. Each value is one atom's, in one small model, and atoms of one bonding differ by a few tenths of an eV in a glass. The core is frozen but for the hole."}, {"for": ["75%: a vacancy of O, with F (built at O101), 1.8 Å into the amorphous Al₂O₃ from interface 1: O137, 2.7 Å from the defect's centre, with bonds to three Al"], "about": "XPS binding energies by ΔSCF in VASP 6.6.1, with plane waves to 420 eV and PAW potentials, in the screened hybrid HSE06, the meta-GGA r²SCAN and the GGA PBEsol, each self-consistent. A binding energy is the total energy with one core electron taken from one atom, less the ground state's, with the atoms held. The valence electrons relax about the hole. The hole is spherical and has no spin, and the other core electrons are frozen, so there are no multiplets, spin–orbit splittings, satellites or widths. The structures were relaxed beforehand in our DFT code's HSE06. The runs have the one k-point (¼, ¼, ¼). The electron leaves the cell, and the hole's periodic images are removed by this study's own solution of Komsa and Pasquarello's model, with the layers' calculated optical permittivities. That leaves a lone hole at its nearest interface, with the thick layer on each side going on for ever, and with any layer of under 8.5 Å between them as it is. No layer has free carriers. The defect has the lowest form that a search found near its site, from starts that were built by rule or proposed by learned potentials. It's named as it was built, and its bonds show what it became. Only a few of the added and near atoms have a hole. Most near ones were picked for a bond to an added atom or for the largest change of their potential in our DFT code, so they aren't typical. Each charge has the spin that a search for lower electronic states found in our DFT code, and keeps it with the hole. Of the charges that stayed at the defect, those given are up to three that HSE06 has lowest as the Fermi level crosses the upper half of the gap of amorphous In₃GaZn₂O₈, with the one at its top, and the neutral one of a bare O vacancy. None under −4 was tried, and those over +4 only for some impurities and added protons. The defect's own images are removed by that model too, with static permittivities, and its cell is lined up with the clean stack at the far atoms. Each binding energy is calculated as a difference from the same line in a gas, and put on an absolute scale by the measured O 1s at 539.9 eV in H₂O (as given in Huang, J. Chem. Theory Comput., 20, 7990, 2024). A shift uses no measured value. The valence edge of amorphous In₃GaZn₂O₈ is its bulk's, at the layer's middle in the clean stack, in each functional's own bands, and a crystal's includes spin–orbit coupling. Its distance from this cell's last filled level is our DFT code's, with r²SCAN's for PBEsol. A measurement from the Fermi level is higher by that level's height over the edge. Against measurements, this study's HSE06 values (r²SCAN's at metals) were off on average by 0.32 eV (28.4%) in 55 shifts of atoms at interfaces or defects (with the right sign in 50 of the 51 of 0.3 eV or more), 0.33 eV (12.1%) in 16 shifts between layers (with the right sign in 16 of the 16 of 0.3 eV or more) and 0.42 eV (42% of a typical shift of 1 eV) in 38 lines counted from another element's or from a metal's Fermi level. Our marks are 25% with nine right signs in ten for each of the first two groups, and 0.5 eV for the third. By those, the first misses. Without GeO₂'s values, whose miss led us to change Ge's PAW file, the first group was 0.29 eV (26.6%) off, and the first misses. 49 more measured values have no calculated one. A measured peak's assignment to a bonding is itself often inferred, and some were measured on another shell, as Ga's and Ge's 3d. Of the shifts in the first two groups, O's 12 were 0.50 eV (32.1%) off. As a test of the frozen core, HSE06's shifts between gas molecules were set against all-electron ΔSCF in PySCF: O 1s was, on average over 15 shifts, 0.02 eV (1%) off. Each value is one atom's, in one small model, and atoms of one bonding differ by a few tenths of an eV in a glass. The core is frozen but for the hole."}], "members": [{"member": "50%: a vacancy of O, with F (built at O101), 0.9 Å into the amorphous Al₂O₃ from interface 1: O259, 2.8 Å from the defect's centre, with bonds to three Al", "note": "With the defect in charge +1, Al164 lies 1.4 Å from its own site in the clean stack; 25 bonds beyond the defect's own atoms have formed or broken, so the changes include a rearrangement of the stack."}, {"member": "75%: a vacancy of O, with F (built at O101), 1.8 Å into the amorphous Al₂O₃ from interface 1: O137, 2.7 Å from the defect's centre, with bonds to three Al", "note": "With the defect in charge +1, 13 bonds beyond the defect's own atoms have formed or broken, so the changes include a rearrangement of the stack.", "HSE06": 0.91, "r²SCAN": 0.89, "PBEsol": 0.83}]}]}